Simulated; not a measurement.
{"material": "amorphous Y₄₀Al₃₀Hf₁₇Ta₁₃ oxide", "family": "amorphous high-κ oxides", "design": {"base": "Y", "second": "Al", "second_percent": 30, "third": "Hf", "third_percent": 17, "fourth": "Ta", "fourth_percent": 13, "nitrogen": 0}, "nominal_atomic_percent": {"Al": 11.05, "Hf": 6.26, "O": 63.17, "Ta": 4.79, "Y": 14.73}, "method": "The learned potential PET-MAD-S 1.6 cooled 6 melts of about 99 atoms (starting temperature 3700 to 4300 K) at 82 to 95 K/ps, with its pressure corrected to DFT's, to 45% of their starting temperature, and then to 300 K in a few ps. r²SCAN+rVV10 then relaxed each glass's atoms and volume at 0 K. Springs kept the hot anions from pairing. So fast a quench leaves more disorder than a real glass has, and the composition may really crystallise or unmix. VASP then calculated the cells in r²SCAN+rVV10 at one k-point, without spin. A cell counts as relaxed if no force is over 0.15 eV/Å. A learned potential proposes how the ions follow a strain or a field, and directions in which it slides are pinned. That can leave one cell's modulus a fifth too high. The moduli are Voigt's averages, an upper bound. Neighbours are counted within 1.32 times the cation's usual distance to its three nearest anions, and their means are over the cations. The mean bond length averages each kind of bond's median. The formation energy is from the elements' crystals and molecules, whose runs had their own cutoff and k-meshes, with no correction. The electrons' responses are plain r²SCAN's. The spectrum is of independent electrons on a finer mesh, with the empty bands raised by HSE06's shift. Tauc's line is fitted where α is 30,000 to 200,000 per cm, and no gap is given where it ends well below the cells' lowest transitions. The index is at 633 nm, from ε∞ in a finite field, with that spectrum's dispersion.", "check_against_measurements": {"summary": "Against measurements on dense films and bulk glasses of oxides and oxynitrides, this method's mean error, and its root-mean-square error in a change, were: density 1% low and 5% (45 cases); Young's modulus 18% low and 21% (29 cases); index 1% high and 3% (34 cases); dielectric constant κ 3% low and 37% (76 cases); Tauc gap 13% low and 23% (31 cases, and 1 with no value). Over amorphous materials of all sorts, they were 1% high and 2% for 50 bond lengths, and 1% high and 13% for 53 coordination numbers. No formation energy or thermal conductivity was compared.", "properties": {"density": {"bar": "met", "least_change_taken_as_resolved": "12%"}, "Young's modulus": {"bar": "missed, with an error in a change of 21% (23% among films), against a bar of 11% and 64% for predicting no change", "least_change_taken_as_resolved": "26%"}, "refractive index": {"bar": "missed, with an error in a change of 4.1% among films, against a bar of 3.5% and 19% for predicting no change", "least_change_taken_as_resolved": "7%"}, "dielectric constant κ": {"bar": "missed, with an error in a change of 37% (45% among films), against a bar of 15% and 90% for predicting no change", "least_change_taken_as_resolved": "57%"}, "Tauc gap": {"bar": "missed, with an error in a change of 23%, against a bar of 9% and 39% for predicting no change", "least_change_taken_as_resolved": "26%"}, "mean bond length": {"bar": "missed, with an error in a change of 2.7% among films, against a bar of 2% and 22% for predicting no change", "least_change_taken_as_resolved": "4%"}, "mean coordination number": {"bar": "missed, with an error in a change of 13% (15% among films), against a bar of 10% and 69% for predicting no change", "least_change_taken_as_resolved": "17%"}}}, "density_g_per_cm3": {"mean": 6.101, "standard_error": 0.044, "cells": 6}, "youngs_modulus_gpa": {"mean": 136.649, "standard_error": 6.278, "cells": 6}, "refractive_index": {"mean": 1.969, "standard_error": 0.006, "cells": 4}, "static_dielectric_constant": {"mean": 18.411, "standard_error": 1.112, "cells": 4}, "tauc_gap_ev": {"mean": 5.163, "standard_error": 0.102, "cells": 4}, "mean_coordination": {"mean": 5.909, "standard_error": 0.068, "cells": 6}, "mean_bond_length_angstrom": {"mean": 2.122, "standard_error": 0.008, "cells": 6}, "formation_energy_ev_per_atom": {"mean": -3.557, "standard_error": 0.007, "cells": 6}, "reuss_lower_bound_on_youngs_modulus_gpa": 124.189, "neighbours": {"Al": {"O": {"number": 4.47, "median_distance_angstrom": 1.799}}, "Hf": {"O": {"number": 6.243, "median_distance_angstrom": 2.095}}, "O": {"Al": {"number": 0.785, "median_distance_angstrom": 1.799}, "Hf": {"number": 0.614, "median_distance_angstrom": 2.095}, "Ta": {"number": 0.457, "median_distance_angstrom": 1.997}, "Y": {"number": 1.585, "median_distance_angstrom": 2.329}}, "Ta": {"O": {"number": 5.931, "median_distance_angstrom": 1.997}}, "Y": {"O": {"number": 6.851, "median_distance_angstrom": 2.329}}}, "spectrum": {"note": "Near and below the gap it includes the defect states that so fast a quench leaves.", "photon_energy_ev": [4.2, 4.7, 5.2, 5.7, 6.2, 6.7, 7.2, 7.7, 8.2], "epsilon_2": [0.0, 0.003, 0.045, 0.324, 0.954, 1.992, 2.769, 3.378, 3.918]}, "notes_on_the_results": {"remarks": ["HSE06's highest filled and lowest empty levels at Γ, which may be a defect's, lie 4.76, 5.20, 4.81, 5.17 eV apart in the cells. It puts the six levels on each side of the gap 1.11 eV further apart, on average, than r²SCAN does.", "Tauc's line is fitted to the cells' mean r²SCAN spectrum of independent electrons, raised by that much, where α is 30,000 to 200,000 cm⁻¹. α first reaches 10,000 cm⁻¹ at 5.40 eV and 100,000 cm⁻¹ at 6.15 eV.", "The cells' own indices are 1.979, 1.979, 1.955, 1.964, and those cells' mean density is 6.125 g/cm³."]}, "run_times": ["melt and quench on the learned potential PET-MAD-S 1.6 (with VASP's single points, to correct its pressure), 6 runs (98 to 103 atoms): 6,567 to 7,632 s each on 4 vCPUs (AMD EPYC).", "r²SCAN+rVV10 relaxation in VASP, 6 runs (98 to 103 atoms): 430 to 811 s each on 16 vCPUs (AMD EPYC, Intel Xeon).", "r²SCAN response to a field in VASP, 4 runs (98 to 103 atoms): 870 to 2,704 s each on 16 vCPUs (AMD EPYC, Intel Xeon).", "r²SCAN+rVV10 force constants in VASP, 4 runs (98 to 103 atoms): 635 to 892 s each on 16 vCPUs (AMD EPYC).", "r²SCAN+rVV10 elastic constants in VASP, 6 runs (98 to 103 atoms): 757 to 1,042 s each on 16 vCPUs (AMD EPYC, Intel Xeon).", "HSE06 levels in VASP, 4 runs (98 to 103 atoms): 199 to 292 s each on 16 vCPUs (AMD EPYC, Intel Xeon).", "r²SCAN optical spectrum in VASP, 4 runs (98 to 103 atoms): 674 to 1,210 s each on 16 vCPUs (AMD EPYC, Intel Xeon)."]}